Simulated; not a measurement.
{"formula": "Y3PdN", "space_group": "Cmcm", "property": "electric field gradients and quadrupole couplings", "method": {"name": "r²SCAN", "program": "dft", "known_error": "These runs use the DFT code's usual PAW data, as the ground state did."}, "notes": ["The gradients are for atoms at rest. Vzz is the tensor's principal value of largest size. A coupling is the size of eQVzz/h, for the isotope's tabulated quadrupole moment Q (Stone, IAEA, INDC(NDS)-0833, 2021). A site's number counts its element's sites in the structure's order.", "The gradients are those of the magnetic state, whose order, uneven filling of the orbitals or slight distortion can give a site a gradient or an asymmetry that the structure's symmetry forbids. Where it makes a site's atoms differ, the largest is given. An NQR line leaves out the hyperfine field of that order, which would split it.", "The remaining notes are on the crystal's structure and ground state.", "r²SCAN can give a metal moments that are too large, or that the real one lacks, and can choose the wrong order."], "caution": "Some of these results are doubtful; see the notes after them.", "values": {"sites": {"Y1": {"Vzz_1e21_V_per_m2": -8.68, "asymmetry": 0.1}, "Y2": {"Vzz_1e21_V_per_m2": 7.97, "asymmetry": 0.2}, "Pd": {"Vzz_1e21_V_per_m2": null}, "N": {"Vzz_1e21_V_per_m2": 0.63, "asymmetry": 0.6, "Vzz_axis": "along a", "isotope": "14N", "quadrupole_coupling_size_MHz": 0.311, "highest_NQR_line_MHz": 0.281}}}, "structure": {"cell": {"a": 3.594, "b": 12.568, "c": 9.286}, "sites": [["Y", "4c", 0, 0.0609, 0.25], ["Y", "8f", 0, 0.3736, 0.0603], ["Pd", "4c", 0, 0.7469, 0.25], ["N", "4a", 0, 0, 0]], "relaxed_in": "r²SCAN", "starting_structure": "a calculated one from the Alexandria database"}, "ground_state": {"method": "r²SCAN", "program": "dft", "energy_above_hull_meV_per_atom": 77, "magnetic_order": "ferromagnetic", "kind_of_order_is_decided_in_this_method": false}, "notes_on_the_results": {"notes": ["In 10²¹ V/m², Vzz comes out as −5.7 (asymmetry 0.76) at Pd. That isn't given as a value, since it's what is left of large parts that cancel, on which our codes have disagreed.", "By Löwdin's projections in the DFT code, N's p orbital along the axis of Vzz holds 1.41 electrons, and the two across it 1.43 each on average. These counts move charge from anions to cations, so they compare only between sites with like neighbours, and to about 0.03 electron. In our tests an imbalance of under 0.2 electron followed the gradient poorly.", "At Y1 and Y2, a coarser mesh of k-points may change the gradient by up to a quarter, or by 0.04 × 10²¹ V/m² where it is small."]}, "run_times": {"this_property": ["r²SCAN single point with electric field gradients (10 atoms, 1,920 k-points, spin-polarised): 3.5 min on 16 vCPUs (Intel Xeon).", "r²SCAN single point with electric field gradients on a coarser k-mesh as a check (10 atoms, 864 k-points, spin-polarised): 78 s on 16 vCPUs (Intel Xeon).", "r²SCAN single point, 2 runs (10 atoms, 432 k-points, spin-polarised): 32 to 51 s each on 16 vCPUs (AMD EPYC).", "Together these used 99 vCPU-minutes."]}}